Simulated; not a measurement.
{"formula": "PtGa2I6Cl2", "space_group": "C2/m", "property": "Bader charges", "method": {"name": "r²SCAN+rVV10, with Bader's analysis of the density", "program": "our DFT code", "known_error": "In our tests on over 100 crystals, our DFT code's and VASP's mean charges of an element differed by 0.01 e in the median, and by about 0.3 e at most, in perchlorates, where our DFT code's match a calculation with all the electrons."}, "notes": ["Sites are numbered by element in the order of the structure's list, and are given only where an element's atoms differ by 0.05 e or more.", "A Bader charge is not an oxidation state: in a salt it's usually smaller, and in an alloy it also counts how the atoms share the space.", "Our own script averages the atoms' charges, and gives any maximum of the density on a bond between two like atoms of a non-metal or metalloid to those atoms.", "The values leave out spin–orbit coupling.", "The remaining notes are on the crystal's structure and ground state.", "With spin–orbit coupling a gap in r²SCAN+rVV10 is usually too narrow, so it needn't be nearer the real one than the gap without."], "caution": "The crystal's structure or ground state is in some doubt; see the notes after the results.", "structure": {"cell": {"a": 12.936, "b": 7.909, "c": 7.755, "beta": 92.05}, "sites": [["Pt", "2a", 0, 0, 0], ["Ga", "4i", 0.2172, 0, 0.3288], ["I", "4i", 0.1605, 0, 0.6348], ["I", "8j", 0.1168, 0.2329, 0.1461], ["Cl", "4i", 0.381, 0, 0.2924]], "relaxed_in": "r²SCAN+rVV10", "starting_structure": "a calculated one from the Open Quantum Materials Database"}, "values": {"mean_charges_e": {"Pt": -0.02, "Ga": 1.2, "I": -0.2, "Cl": -0.59}, "charges_of_unlike_sites_e": {"I1": -0.35, "I2": -0.13}, "mean_basin_volumes_Å3": {"Pt": 23.4, "Ga": 14.2, "I": 44.5, "Cl": 35.6}}, "ground_state": {"method": "r²SCAN+rVV10", "program": "our DFT code", "energy_above_hull_meV_per_atom": 16, "magnetic_order": "none"}, "notes_on_the_results": {"notes": ["The remaining notes are on the crystal's structure and ground state.", "In our tests on crystals of molecules, so narrow a gap in r²SCAN+rVV10 was typically 25 to 40% narrower than HSE06's."]}, "run_times": {"this_property": ["Our DFT code, r²SCAN+rVV10 single point with Bader charges (11 atoms, 5×5×5 k-mesh): 14 s on 16 vCPUs (Intel Xeon)."]}}